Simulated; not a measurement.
{"formula": "NiIn2TiO6", "space_group": "R3", "property": "Bader charges", "method": {"name": "r²SCAN+U (U = 2.4 eV on Ni and 1.4 eV on Ti), with Bader's analysis of the density", "program": "our DFT code", "known_error": "In our tests on over 100 crystals, our DFT code's and VASP's mean charges of an element differed by 0.01 e in the median, and by about 0.3 e at most, in perchlorates, where our DFT code's match a calculation with all the electrons."}, "notes": ["A Bader charge is not an oxidation state: in a salt it's usually smaller, and in an alloy it also counts how the atoms share the space.", "Our own script averages the atoms' charges, and gives any maximum of the density on a bond between two like atoms of a non-metal or metalloid to those atoms.", "The remaining notes are on the crystal's structure and ground state.", "In our tests on oxides of divalent Mn or Ni, the gap in r²SCAN with a U was mostly too narrow, by up to 1.8 eV.", "r²SCAN+U can choose the wrong magnetic order, or give one to a crystal that really has none."], "values": {"mean_charges_e": {"Ni": 1.35, "In": 1.97, "Ti": 2.38, "O": -1.28}, "mean_basin_volumes_Å3": {"Ni": 9.0, "In": 11.8, "Ti": 6.9, "O": 12.3}}, "structure": {"cell": {"a": 5.286, "c": 14.035}, "sites": [["Ni", "3a", 0, 0, 0], ["In", "3a", 0, 0, 0.2158], ["In", "3a", 0, 0, 0.7115], ["Ti", "3a", 0, 0, 0.4989], ["O", "9b", 0.0052, 0.3776, 0.7682], ["O", "9b", 0.0259, 0.722, 0.5975]], "relaxed_in": "r²SCAN+U (U = 2.4 eV on Ni and 1.4 eV on Ti)", "starting_structure": "a calculated one from the Alexandria database"}, "ground_state": {"method": "r²SCAN+U", "program": "our DFT code", "energy_above_hull_meV_per_atom": 48, "magnetic_order": "antiferromagnetic"}, "run_times": {"this_property": ["Our DFT code, r²SCAN+U single point with Bader charges (20 atoms, 196 k-points, spin-polarised): 32 s on 16 vCPUs (AMD EPYC)."]}}